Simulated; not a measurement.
{"material": "amorphous Al₄₅B₂₅Ba₂₁Si₉ oxide", "family": "silicate glasses and oxynitrides", "design": {"base": "Al", "second": "Ba", "second_percent": 21, "third": "B", "third_percent": 25, "fourth": "Si", "fourth_percent": 9, "nitrogen": 0}, "nominal_atomic_percent": {"Al": 18.44, "B": 10.25, "Ba": 8.61, "O": 59.02, "Si": 3.69}, "method": "One cell of this glass, which learned potentials quenched from the melt and DFT then relaxed. One cell's values scatter about the glass's. Springs kept the hot anions from pairing. So fast a quench leaves more disorder than a real glass has, and the composition may really crystallise or unmix. VASP then calculated the cells in r²SCAN+rVV10 at one k-point, without spin. A cell counts as relaxed if no force is over 0.15 eV/Å. A learned potential proposes how the ions follow a strain or a field, and directions in which it slides are pinned. That can leave one cell's modulus a fifth too high. The moduli are Voigt's averages, an upper bound. Neighbours are counted within 1.32 times the cation's usual distance to its three nearest anions, and their means are over the cations. The mean bond length averages each kind of bond's median. The formation energy is from the elements' crystals and molecules, whose runs had their own cutoff and k-meshes, with no correction. The electrons' responses are plain r²SCAN's. The spectrum is of independent electrons on a finer mesh, with the empty bands raised by HSE06's shift. Tauc's line is fitted where α is 30,000 to 200,000 per cm, and no gap is given where it ends well below the cells' lowest transitions. The index is at 633 nm, from ε∞ in a finite field, with that spectrum's dispersion.", "check_against_measurements": {"summary": "Against measurements on dense films and bulk glasses of oxides and oxynitrides, this method's mean error, and its root-mean-square error in a change, were: density 1% low and 5% (45 cases); Young's modulus 18% low and 21% (29 cases); index 1% high and 3% (34 cases); dielectric constant κ 3% low and 37% (76 cases); Tauc gap 13% low and 23% (31 cases, and 1 with no value). Over amorphous materials of all sorts, they were 1% high and 2% for 50 bond lengths, and 1% high and 13% for 53 coordination numbers. No formation energy or thermal conductivity was compared.", "properties": {"density": {"bar": "met", "least_change_taken_as_resolved": "12%"}, "Young's modulus": {"bar": "missed, with an error in a change of 21% (23% among films), against a bar of 11% and 64% for predicting no change", "least_change_taken_as_resolved": "26%"}, "refractive index": {"bar": "missed, with an error in a change of 4.1% among films, against a bar of 3.5% and 19% for predicting no change", "least_change_taken_as_resolved": "7%"}, "dielectric constant κ": {"bar": "missed, with an error in a change of 37% (45% among films), against a bar of 15% and 90% for predicting no change", "least_change_taken_as_resolved": "45%"}, "Tauc gap": {"bar": "missed, with an error in a change of 23%, against a bar of 9% and 39% for predicting no change", "least_change_taken_as_resolved": "26%"}, "mean bond length": {"bar": "missed, with an error in a change of 2.7% among films, against a bar of 2% and 22% for predicting no change", "least_change_taken_as_resolved": "4%"}, "mean coordination number": {"bar": "missed, with an error in a change of 13% (15% among films), against a bar of 10% and 69% for predicting no change", "least_change_taken_as_resolved": "17%"}}}, "atoms_in_the_cell": {"Al": 18, "B": 10, "Ba": 8, "O": 58, "Si": 4}, "density_g_per_cm3": 3.469, "youngs_modulus_gpa": 84.372, "mean_coordination": 4.7, "mean_bond_length_angstrom": 2.05, "formation_energy_ev_per_atom": -3.092, "static_dielectric_constant": 8.315, "refractive_index": 1.635, "tauc_gap_ev": 6.241, "bulk_modulus_gpa": 66.936, "shear_modulus_gpa": 32.705, "electronic_dielectric_constant": 2.633, "hse06_gap_between_levels_at_gamma_ev": 5.597, "failures": [], "structure_from_the_learned_potential": {"cubic_cell_side_angstrom": 10.973, "positions_angstrom": {"Al": [[3.903, 6.769, 2.442], [6.988, 10.788, 2.418], [0.067, 1.946, 3.126], [1.842, 5.538, 0.38], [4.672, 9.819, 1.534], [6.326, 6.92, 1.555], [4.687, 3.942, 1.344], [1.748, 4.785, 3.517], [8.321, 8.27, 3.441], [5.934, 7.02, 4.671], [6.089, 5.618, 7.343], [8.342, 8.624, 0.4], [8.751, 6.641, 8.181], [9.157, 1.509, 10.41], [8.297, 5.034, 5.648], [7.941, 2.66, 3.664], [4.502, 4.301, 4.384], [7.638, 0.975, 7.918]], "B": [[3.077, 10.433, 6.748], [2.755, 10.462, 0.489], [2.041, 3.205, 0.326], [10.457, 7.195, 10.555], [2.27, 5.049, 8.757], [10.185, 6.36, 3.909], [0.004, 0.259, 5.596], [6.393, 3.064, 6.283], [7.085, 3.023, 1.031], [0.851, 1.039, 0.378]], "Ba": [[5.949, 10.671, 5.502], [4.419, 2.25, 8.79], [10.837, 3.286, 7.884], [0.286, 10.104, 8.653], [4.433, 8.059, 9.142], [9.531, 4.806, 1.436], [0.635, 9.359, 2.384], [3.129, 1.307, 4.024]], "O": [[4.342, 5.883, 7.084], [9.602, 2.852, 3.267], [3.83, 9.971, 10.781], [8.464, 10.893, 10.742], [5.874, 3.019, 0.4], [7.634, 3.428, 5.28], [7.145, 3.553, 2.315], [2.492, 7.3, 5.788], [5.208, 3.164, 5.451], [2.315, 3.719, 8.833], [5.142, 5.643, 1.405], [10.884, 1.353, 10.31], [2.817, 4.76, 5.075], [6.623, 1.738, 6.754], [10.003, 8.497, 10.812], [4.926, 8.242, 5.399], [9.317, 8.144, 7.375], [10.408, 9.924, 5.741], [2.532, 5.983, 9.75], [2.068, 1.866, 0.3], [3.036, 10.571, 1.852], [1.476, 10.6, 0.017], [9.082, 5.635, 4.231], [9.854, 6.432, 9.596], [8.273, 2.654, 0.434], [5.486, 10.159, 3.082], [0.478, 6.733, 0.415], [0.249, 0.987, 6.684], [1.367, 3.118, 3.306], [0.274, 0.967, 1.683], [2.909, 9.885, 5.371], [4.722, 5.998, 3.921], [0.442, 5.842, 3.895], [2.46, 5.768, 2.1], [4.88, 8.02, 1.424], [7.892, 6.977, 0.859], [6.814, 6.032, 5.766], [8.202, 9.457, 2.097], [9.936, 7.607, 3.348], [0.91, 4.006, 0.375], [6.865, 7.322, 3.232], [3.652, 0.677, 6.724], [3.219, 3.931, 0.367], [6.394, 0.379, 9.1], [2.754, 9.656, 7.794], [6.097, 10.969, 0.844], [7.452, 1.0, 3.548], [6.896, 8.984, 10.362], [6.355, 3.928, 7.43], [8.833, 1.869, 8.738], [3.085, 8.109, 3.379], [1.792, 5.548, 7.506], [6.961, 6.641, 8.434], [9.144, 5.266, 7.131], [0.348, 0.611, 4.299], [4.18, 3.444, 2.932], [8.202, 10.503, 7.102], [8.055, 8.885, 5.059]], "Si": [[6.892, 10.6, 10.423], [8.995, 9.322, 6.328], [2.881, 5.853, 6.36], [3.351, 8.376, 4.944]]}}, "structure_relaxed_by_dft": {"cubic_cell_side_angstrom": 10.937, "positions_angstrom": {"Al": [[3.895, 6.76, 2.433], [6.983, 10.76, 2.438], [0.066, 1.929, 3.09], [1.849, 5.522, 0.384], [4.663, 9.805, 1.542], [6.318, 6.919, 1.527], [4.68, 3.94, 1.326], [1.754, 4.752, 3.498], [8.3, 8.225, 3.419], [5.914, 7.011, 4.662], [6.034, 5.599, 7.347], [8.342, 8.649, 0.392], [8.704, 6.604, 8.198], [9.156, 1.49, 10.36], [8.251, 5.032, 5.652], [7.919, 2.657, 3.679], [4.481, 4.297, 4.367], [7.619, 0.976, 7.888]], "B": [[3.071, 10.395, 6.751], [2.766, 10.447, 0.477], [2.04, 3.195, 0.301], [10.437, 7.181, 10.535], [2.217, 5.045, 8.722], [10.155, 6.334, 3.906], [0.02, 0.202, 5.534], [6.359, 3.05, 6.264], [7.068, 2.988, 1.029], [0.862, 1.027, 0.323]], "Ba": [[5.925, 10.626, 5.51], [4.394, 2.262, 8.773], [10.811, 3.237, 7.735], [0.312, 9.998, 8.593], [4.449, 8.009, 9.152], [9.491, 4.805, 1.424], [0.636, 9.344, 2.364], [3.137, 1.305, 4.031]], "O": [[4.289, 5.878, 7.085], [9.582, 2.852, 3.297], [3.855, 9.962, 10.749], [8.456, 10.826, 10.683], [5.86, 3.005, 0.383], [7.6, 3.427, 5.282], [7.123, 3.524, 2.316], [2.439, 7.287, 5.752], [5.181, 3.145, 5.416], [2.252, 3.713, 8.802], [5.139, 5.636, 1.383], [10.878, 1.328, 10.2], [2.799, 4.745, 5.065], [6.6, 1.728, 6.732], [9.998, 8.496, 10.764], [4.888, 8.215, 5.395], [9.254, 8.102, 7.381], [10.368, 9.84, 5.7], [2.508, 5.982, 9.709], [2.085, 1.854, 0.244], [3.036, 10.574, 1.848], [1.483, 10.55, 10.936], [9.029, 5.644, 4.242], [9.816, 6.402, 9.599], [8.261, 2.599, 0.448], [5.481, 10.118, 3.085], [0.5, 6.727, 0.432], [0.306, 0.93, 6.615], [1.371, 3.081, 3.313], [0.252, 0.99, 1.621], [2.872, 9.868, 5.365], [4.699, 5.992, 3.912], [0.432, 5.773, 3.893], [2.456, 5.753, 2.101], [4.86, 8.01, 1.416], [7.903, 6.994, 0.867], [6.766, 6.02, 5.775], [8.193, 9.443, 2.102], [9.922, 7.579, 3.326], [0.906, 3.993, 0.404], [6.832, 7.297, 3.214], [3.646, 0.678, 6.737], [3.215, 3.937, 0.344], [6.373, 0.389, 9.065], [2.779, 9.589, 7.784], [6.1, 0.033, 0.865], [7.439, 0.997, 3.584], [6.852, 8.961, 10.348], [6.287, 3.909, 7.423], [8.809, 1.88, 8.7], [3.074, 8.108, 3.353], [1.729, 5.546, 7.472], [6.914, 6.604, 8.451], [9.095, 5.243, 7.137], [0.328, 0.553, 4.224], [4.145, 3.454, 2.908], [8.186, 10.475, 7.068], [8.007, 8.819, 5.047]], "Si": [[6.861, 10.58, 10.393], [8.953, 9.265, 6.31], [2.837, 5.849, 6.341], [3.317, 8.364, 4.925]]}}, "run_times": ["melt and quench on the learned potential PET-MAD-S 1.6 (with VASP's single points, to correct its pressure), 6 runs (97 to 102 atoms): 6,298 to 9,281 s each on 4 vCPUs (AMD EPYC).", "r²SCAN+rVV10 relaxation in VASP, 6 runs (97 to 102 atoms): 305 to 1,896 s each on 16 vCPUs (AMD EPYC, Intel Xeon).", "r²SCAN response to a field in VASP, 4 runs (97 to 100 atoms): 1,026 to 2,174 s each on 16 vCPUs (AMD EPYC, Intel Xeon).", "r²SCAN+rVV10 force constants in VASP, 4 runs (97 to 100 atoms): 617 to 788 s each on 16 vCPUs (AMD EPYC).", "r²SCAN+rVV10 elastic constants in VASP, 6 runs (97 to 102 atoms): 808 to 1,312 s each on 16 vCPUs (AMD EPYC).", "HSE06 levels in VASP, 4 runs (97 to 100 atoms): 139 to 230 s each on 16 vCPUs (AMD EPYC, Intel Xeon).", "r²SCAN optical spectrum in VASP, 4 runs (97 to 100 atoms): 572 to 732 s each on 16 vCPUs (AMD EPYC)."]}